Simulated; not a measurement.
{"formula": "In5Ga6Sn", "space_group": "C2/m", "property": "electric field gradients and quadrupole couplings", "method": {"name": "r²SCAN", "program": "dft", "known_error": "In our tests on 74 crystals, 83 quadrupole couplings of various elements lay typically 10% from the measured ones, and within 25% four times in five, though small ones can be far off."}, "notes": ["The gradients are for atoms at rest. Vzz is the tensor's principal value of largest size. A coupling is the size of eQVzz/h, for the isotope's tabulated quadrupole moment Q (Stone, IAEA, INDC(NDS)-0833, 2021). A site's number counts its element's sites in the structure's order.", "Spin–orbit coupling is left out, which can move the gradients at and beside In and Sn. In our tests it moved some heavy elements' by next to nothing, and Bi's in Bi₂Se₃ by over half.", "The remaining notes are on the crystal's structure and ground state.", "r²SCAN puts grey tin, the reference for Sn, about 0.1 eV per atom too far below white tin, the metal (against the real difference in Mehl et al., arXiv:2010.07168). So a metal's formation energy can be about 0.1 eV too high for each Sn atom, as our fit to measured intermetallics also finds, with a wide scatter. That changes its energy above the hull only where elemental Sn is a competing phase."], "caution": "Some of these results are doubtful; see the notes after them.", "structure": {"cell": {"a": 9.584, "b": 12.911, "c": 4.983, "beta": 119.57}, "sites": [["In", "2a", 0, 0, 0], ["In", "4g", 0, 0.3335, 0], ["In", "4h", 0, 0.1675, 0.5], ["Ga", "4i", 0.2489, 0, 0.7483], ["Ga", "8j", 0.2492, 0.166, 0.2549], ["Sn", "2d", 0, 0.5, 0.5]], "relaxed_in": "r²SCAN", "starting_structure": "a calculated one from the Alexandria database"}, "values": {"sites": {"In1": {"Vzz_1e21_V_per_m2": 4.88, "asymmetry": 0.15, "isotope": "115In", "quadrupole_coupling_size_MHz": 91.1, "highest_NQR_line_MHz": 15.2}, "In2": {"Vzz_1e21_V_per_m2": 4.03, "asymmetry": 0.23, "isotope": "115In", "quadrupole_coupling_size_MHz": 75.2, "highest_NQR_line_MHz": 12.5}, "In3": {"Vzz_1e21_V_per_m2": 4.36, "asymmetry": 0.15, "isotope": "115In", "quadrupole_coupling_size_MHz": 81.4, "highest_NQR_line_MHz": 13.5}, "Ga1": {"Vzz_1e21_V_per_m2": 3.42, "asymmetry": 0.02, "Vzz_axis": "along c", "isotope": "69Ga", "quadrupole_coupling_size_MHz": 14.1, "highest_NQR_line_MHz": 7.07}, "Ga2": {"Vzz_1e21_V_per_m2": 3.62, "asymmetry": 0.15, "Vzz_axis": "along c", "isotope": "69Ga", "quadrupole_coupling_size_MHz": 15.0, "highest_NQR_line_MHz": 7.51}, "Sn": {"Vzz_1e21_V_per_m2": 5.75, "asymmetry": 0.18}}}, "ground_state": {"method": "r²SCAN", "program": "dft", "energy_above_hull_meV_per_atom": 122, "magnetic_order": "none"}, "notes_on_the_results": {"notes": ["By Löwdin's projections, Ga1's p orbital along the axis of Vzz holds 0.53 electrons, and the two across it 0.62 each on average; Ga2's p orbital along the axis of Vzz holds 0.53 electrons, and the two across it 0.61 each on average. These counts move charge from anions to cations, so they compare only between sites with like neighbours, and to about 0.03 electron. In our tests an imbalance of under 0.2 electron followed the gradient poorly.", "At In1, In2, In3 and Sn, a coarser mesh of k-points may change the gradient by up to a quarter, or by 0.04 × 10²¹ V/m² where it is small."]}, "run_times": {"this_property": ["r²SCAN single point with electric field gradients, 2 runs (12 atoms): 14 s (360 k-points) and 27 s (720 k-points) on 16 vCPUs (AMD EPYC).", "r²SCAN single point (12 atoms, 360 k-points): 20 s on 16 vCPUs (AMD EPYC).", "Together these used 16 vCPU-minutes."]}}